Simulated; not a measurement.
{"formula": "Sm2Cr2C3", "space_group": "C2/m", "property": "surface energy and work function", "of": {"face": "(2 0 -1)", "terminations": ["Sm, with C at 0.49 Å beneath it as cut", "C, with Cr at 0.22 Å beneath it as cut"]}, "method": {"name": "r²SCAN on a slab", "program": "our DFT code", "known_error": "In our r²SCAN tests on four faces of Fe and Ni, work functions were 0.25 to 1.0 eV too low, and Fe's mean surface energy matched measurement; other magnets' are untested."}, "notes": ["The surface stress is rough: in our test on one face of a metal, it went from 0.8 to 1.9 N/m with the mesh and the thickness.", "The moments are sizes, for each element's outermost atoms, however deep those lie. Each is within a sphere whose radius is about 0.4 of its atom's shortest bond, so a change in that bond at the face changes the value by that alone.", "The cut breaks 21.7 Sm–Cr (3.04 to 3.18 Å), 17.4 Sm–C (2.57 to 3.12 Å), 4.3 Cr–C (1.88 Å) and 4.3 Sm–Sm (3.33 Å) bonds per nm², besides 4.3 Sm–C (3.49 Å) contacts, for the two new faces together.", "The slab's two sides differ, so its energy and stress are their means, and any pair of numbers is in the order of the terminations.", "The slab is bare and stoichiometric. A learned potential (PET-OMat) chose its cut and starting positions, from which r²SCAN relaxed it, with its middle held. A reconstruction may have been missed, and no other thickness was tried.", "The remaining notes are on the crystal's structure and ground state.", "Sm is calculated as trivalent, with its 4f electrons held in the core, so their moment and levels are left out. Its PAW file is pslibrary's, regenerated with an added f projector that was set by agreement with VASP.", "r²SCAN puts the magnetic metals Cr, Fe and Co too low in energy beside many of their compounds, so one that has been made can seem unstable, most of all where that element is among its competing phases.", "r²SCAN can give a metal moments that are too large, or that the real one lacks, and can choose the wrong order."], "caution": "Some of these results are doubtful; see the notes after them.", "structure": {"cell": {"a": 10.396, "b": 3.475, "c": 5.672, "beta": 105.15}, "sites": [["Sm", "4i", 0.3973, 0, 0.6812], ["Cr", "4i", 0.1578, 0, 0.896], ["C", "2a", 0, 0, 0], ["C", "4i", 0.2929, 0, 0.2177]], "relaxed_in": "r²SCAN", "starting_structure": "a calculated one from the Materials Project", "slab": {"atoms": 28, "thickness_A": 17.2, "surface_cell": {"a": 3.48, "b": 6.84, "gamma": 104.7}}}, "values": {"mean_surface_energy_J_per_m2": 1.71, "work_function_eV": [2.76, 4.31], "mean_tensile_surface_stress_averaged_over_directions_N_per_m": -0.2, "outer_atoms_move_out_from_slab_middle_A": [{"Sm": -0.09}, {"C": -0.41}], "moment_within_spheres_of_topmost_atoms_μB": [{"Cr": 0.46}, {"Cr": 2.42}], "their_moment_within_spheres_in_the_crystal_μB": [{"Cr": 0.79}, {"Cr": 0.79}]}, "ground_state": {"method": "r²SCAN", "program": "our DFT code", "energy_above_hull_meV_per_atom": 10, "magnetic_order_without_4f_moments": "antiferromagnetic"}, "notes_on_the_results": {"notes": ["Those differ slightly, which adds to the error of any difference between the runs, and can by itself fail a check.", "The slab was started in the crystal's magnetic order, and no other was tried, but the spins of some Cr atoms near a face turned over."]}, "run_times": {"this_property": ["The learned potential PET-OMat, first guess at the structure, which DFT may not use (14 atoms): 11 s on 4 vCPUs (Intel Xeon).", "The learned potential PET-OMat, screening and relaxations of candidate slabs, 3 runs (at most 96 atoms): from 81 s (1 face) to 4.9 min (14 faces) on 16 vCPUs (AMD EPYC), summing to 8.1 min.", "Our DFT code, r²SCAN relaxation in a fixed cell, 3 runs (44 k-points, spin-polarised, cell with vacuum): from 1.9 min (28 atoms, 7 steps) to 8.0 min (42 atoms, 8 steps) on 16 vCPUs, summing to 15 min.", "Our DFT code, r²SCAN single point, 7 runs (spin-polarised): from 71 s (14 atoms, 1,024 k-points) to 11 min (28 atoms, 128 k-points, cell with vacuum) on 16 vCPUs (Intel Xeon), summing to 36 min.", "Our DFT code, r²SCAN relaxation in a fixed cell (28 atoms, 66 k-points, spin-polarised, cell with vacuum, 6 steps): 28 min on 16 vCPUs (Intel Xeon).", "Together these used 23 vCPU-hours.", "These runs were for 4 cuts of its faces together."]}}